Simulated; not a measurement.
{"formula": "LaIrSi2", "space_group": "R-3m", "property": "Bader charges", "method": {"name": "r²SCAN, with Bader's analysis of the density", "program": "our DFT code", "known_error": "In our tests on over 100 crystals, our DFT code's and VASP's mean charges of an element differed by 0.01 e in the median, and by about 0.3 e at most, in perchlorates, where our DFT code's match a calculation with all the electrons."}, "notes": ["A Bader charge is not an oxidation state: in a salt it's usually smaller, and in an alloy it also counts how the atoms share the space.", "Our own script averages the atoms' charges, and gives any maximum of the density on a bond between two like atoms of a non-metal or metalloid to those atoms.", "Electrons between the atoms, as in an electride, count as an atom's unless the density has a maximum there.", "The values leave out spin–orbit coupling."], "structure": {"cell": {"a": 4.104, "c": 15.947}, "sites": [["La", "3a", 0, 0, 0], ["Ir", "3b", 0, 0, 0.5], ["Si", "6c", 0, 0, 0.2069]], "relaxed_in": "r²SCAN", "starting_structure": "a calculated one from the Alexandria database"}, "values": {"mean_charges_e": {"La": 1.5, "Ir": -2.02, "Si": 0.26}, "mean_basin_volumes_Å3": {"La": 22.0, "Ir": 24.8, "Si": 15.4}}, "ground_state": {"method": "r²SCAN", "program": "our DFT code", "energy_above_hull_meV_per_atom": 28, "magnetic_order": "none"}, "notes_on_the_results": {"notes": ["The remaining notes are on the crystal's structure and ground state.", "The crystal lies 28 meV per atom above another structure of this formula, one built by analogy with a form of CeIrSi₂, in space group Cmcm."]}, "run_times": {"this_property": ["Our DFT code, r²SCAN single point with Bader charges (4 atoms, 2,560 k-points): 17 s on 4 vCPUs (AMD EPYC)."]}}